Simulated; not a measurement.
{"fragment": "Al(C2H5)3", "formula": "AlC6H15", "face": "D0₂₃-ZrAl₃(110)", "about": "Part of a network of reactions for the thermal atomic layer deposition of ZrAl3 on itself. The slab was cut from the crystal at rev-vdW-DF2's lattice (a = 4.007, c = 17.296 Å), and is 8.6 Å thick, with its lowest 57% of atoms held and Al outermost. In rev-vdW-DF2 it had the lowest surface energy of 26 endings of 5 low-index faces that aren't polar, each in its smallest cell, at chemical potentials midway between those of the film's equilibria with its two neighbouring solids. In rev-vdW-DF2's tests of this slab with Cl, CO and an adatom, a finer k-mesh than the energies' moved an energy of adsorption by up to 0.03 eV (1.9%), a wider cell (where the site was the same) by 0.01 eV (0.7%), and more held layers by 0.05 eV (3.6%), where the percentages are of those energies' mean size. The film is taken to be this form of the crystal, though it may grow in another, or be amorphous.", "method": "Plane-wave PAW DFT. rev-vdW-DF2 made the structures and vibrations, from starts that learned potentials proposed, and r²SCAN+rVV10, optB88-vdW and RPBE are single points on those structures. optB88-vdW is close kin to rev-vdW-DF2, so their agreement shows little, and RPBE has no dispersion, so it binds large fragments too weakly. A star marks what is adsorbed. Each fragment is alone in its cell on a clean face, where a film that grows is crowded and rough. Energies are electronic, with no zero-point energy unless they say so. The slab is Al66Zr18, with its lowest 48 atoms held, in a cell of 1.47 nm² by 27.5 Å, with a dipole correction. Its k-mesh is 2×2 shifted for structures and 3×3 shifted for energies, which are extrapolated from a Gaussian smearing of 0.2 eV. Each energy had a search for lower electronic states. rev-vdW-DF2's also tested for a magnet, and the other methods have spin only where it found one. Free molecules and solids were relaxed in rev-vdW-DF2 too, in cells and meshes of their own, and each method has one cutoff for them and the slab. Atoms count as bonded within 1.22 times the sum of their covalent radii plus 0.1 Å, and hollows of different stacking aren't told apart. Wavenumbers are with the slab held still, so by the reduced mass the stretch of a bond to one of its atoms is too low, by up to about half where that atom is much the lighter.", "search": "The learned potential PET-MAD relaxed 112 starts, which were made by bringing the free molecule down onto the face, and as that could put its centre on the slab, 72 more that were docked. It then tried 96 changes to the lowest. Another learned potential relaxed 144 more starts. DFT relaxed 5 of the proposed structures.", "known_errors": ["Against 9 binding energies of H, O and small molecules on Ru, Rh and Ir, derived from measurements, the mean absolute error was 0.33 eV (29% of the mean size) in rev-vdW-DF2, 0.49 (43%) in r²SCAN+rVV10, 0.33 (29%) in optB88-vdW and 0.29 (25%) in RPBE. In rev-vdW-DF2, all of them were too strong. RPBE's error is mostly that of NH₃ and two alkanes, which it binds too weakly or not at all. In rev-vdW-DF2, 7 differences between them of over 0.2 eV (0.61 on average) were 25% off, and 100% had the right sign. So rev-vdW-DF2 missed our pass mark (0.2 eV and 25%, with differences under 50% off and 85% right in sign). Trends between faces are barely tested. No measured case had a halogen, a precursor or a large ligand, or was on Mo or a compound.", "In all 26 whole reactions that were checked against tabulated enthalpies (of metal halides, carbonyls and RuO₄), all four methods put the way from the gaseous precursor to the film too far uphill, by a mean 1.6 to 1.9 eV a molecule (47% to 57% of the mean size). Their spread doesn't show this error, and how it's shared among the steps is unknown.", "A random 75 early fragments were searched again, about three times as hard and from another seed. In rev-vdW-DF2 that found a state over 0.1 eV lower (3% of a mean formation energy) in 6 of them, by at most 0.8 eV. The larger ones among them had had about 50 to 65 starts on PET-MAD, where later ones have 112."], "first_starts_that_became_something_else_on_PET-MAD": {"Al(C2H5)2* + C2H5*": 28, "Al(C2H5)* + 2 C2H5*": 1}, "adsorption_energy_eV": {"reaction": "Al(C2H5)3(g) → Al(C2H5)3*", "rev-vdW-DF2": -1.38, "r²SCAN+rVV10": -1.54, "optB88-vdW": -1.34, "RPBE": -0.04, "range": "1.50 eV, 140% of their mean size (0.20 eV without RPBE)", "signs": "agree"}, "formation_energy_eV": {"reaction": "Al(solid) + 6 CH4(g) → Al(C2H5)3* + 4.5 H2(g)", "rev-vdW-DF2": 3.03, "r²SCAN+rVV10": 3.34, "optB88-vdW": 2.86, "RPBE": 4.92, "range": "2.06 eV, 58% of their mean size (0.48 eV without RPBE)", "signs": "agree"}, "desorption": {"about": "Whole, by detailed balance with an ideal gas, assuming that every collision sticks with no barrier, on 15 sites a nm². It may react sooner. The adsorbate's atoms vibrate harmonically on a rigid slab, with imaginary modes and those under 50 cm⁻¹ raised to that, which understates the entropy of what is loosely bound.", "°C": [200, 300, 400], "rev-vdW-DF2_zero_point_change_on_adsorbing_eV": 0.01, "free_energy_of_adsorption_at_10_Pa_eV": {"rev-vdW-DF2": [0.09, 0.39, 0.68], "r²SCAN+rVV10": [-0.07, 0.23, 0.52], "optB88-vdW": [0.13, 0.43, 0.72]}, "log10_rate_constant_per_s": {"rev-vdW-DF2": [4.8, 7.2, 8.9], "r²SCAN+rVV10": [3.1, 5.8, 7.7], "optB88-vdW": [5.3, 7.6, 9.2], "range": [2.2, 1.8, 1.5]}, "unbound_at_this_structure_or_too_weakly_bound_for_a_rate_in": ["RPBE"]}, "in_rev-vdW-DF2": {"bonded": "Al to 2 Al and 1 Zr; C to 1 Al (×2)", "bonds_to_the_slab_Å": {"Al1–Al(s)": [2.64, 2.67], "Al1–Zr(s)": [2.97], "C2–Al(s)": [2.27], "C9–Al(s)": [2.15]}, "own_bonds_Å": {"Al1–C2": 2.2, "C2–C5": 1.53, "Al1–C9": 2.37, "C9–C12": 1.53, "Al1–C16": 2.0, "C16–C19": 1.53}, "bader_charge_e": -1.04, "bader_charges_e": {"Al1": 1.34, "C2": -0.82, "C5": 0.02, "C9": -0.79, "C12": 0.03, "C16": -0.63, "C19": 0.03}, "work_function_eV": {"clean": 4.21, "with_it": 3.91}, "d_band_centre_of_the_bonded_atoms_when_clean_eV": 1.24, "largest_move_of_a_slab_atom_Å": 0.23, "wavenumbers_cm-1": "31 61 74 86 91 107 119 142 152 155 171 192 216 231 241 248 268 334 360 379 462 503 560 586 864 881 899 930 935 950 976 987 989 1150 1162 1166 1187 1211 1221 1355 1358 1361 1368 1380 1388 1416 1423 1436 1437 1446 1457 2876 2882 2885 2897 2898 2905 2917 2922 2941 2953 2957 2975 2982 2991 2993", "structure_Å": "Al1 0.00 0.00 1.41; C2 2.08 0.20 2.11; H3 3.05 -0.29 1.89; H4 1.73 -0.43 2.94; C5 2.33 1.62 2.63; H6 1.40 2.13 2.92; H7 2.81 2.27 1.88; H8 2.99 1.62 3.52; C9 -0.11 -2.28 2.05; H10 0.59 -3.14 2.01; H11 0.35 -1.66 2.83; C12 -1.48 -2.73 2.57; H13 -1.82 -3.67 2.07; H14 -1.46 -2.95 3.65; H15 -2.27 -1.99 2.38; C16 -1.01 0.73 2.97; H17 -2.07 0.45 2.80; H18 -1.00 1.83 2.86; C19 -0.60 0.35 4.40; H20 -1.24 0.83 5.16; H21 -0.66 -0.73 4.58; H22 0.44 0.66 4.62; Zr(s) -0.54 0.46 -1.48; Al(s) 2.12 -0.03 -0.16; Al(s) -0.01 -2.20 -0.10"}, "doubts": ["Some of these results are doubtful; see the notes after them."], "notes_on_the_results": {"doubts": ["In DFT 4 of its 5 starts didn't stay whole, and the lowest of those became Al(C2H5)* + 2 C2H5*, so this minimum may be a high and short-lived one, whose energy is no guide to how strongly the face binds it."]}, "run_times": ["a search for a fragment's poses with the learned potential PET-MAD (106 atoms): 1,689 s on 16 vCPUs (AMD EPYC).", "relaxations with a learned potential, and not DFT (106 atoms): 53 s on one shared H100.", "rev-vdW-DF2 relaxation of a slab, 6 runs (84 to 106 atoms): 34 to 636 s each on 16 vCPUs (AMD EPYC, Intel Xeon).", "rev-vdW-DF2 single point on a slab, with a search for lower electronic states, 3 runs (84 to 106 atoms): 20 to 642 s each on 16 vCPUs (AMD EPYC, Intel Xeon).", "r²SCAN+rVV10 single point on a slab, with a search for lower electronic states, 2 runs (84 to 106 atoms): 112 to 194 s each on 16 vCPUs (AMD EPYC, Intel Xeon).", "optB88-vdW single point on a slab, with a search for lower electronic states, 2 runs (84 to 106 atoms): 71 to 95 s each on 16 vCPUs (AMD EPYC, Intel Xeon).", "RPBE single point on a slab, with a search for lower electronic states, 2 runs (84 to 106 atoms): 30 to 49 s each on 16 vCPUs (AMD EPYC).", "rev-vdW-DF2 force constants of an adsorbate by finite differences in the DFT code, 4 runs (106 atoms): 669 to 780 s each on 16 vCPUs (AMD EPYC, Intel Xeon)."]}